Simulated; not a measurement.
{"molecule": "CrO(OH)", "what": "How hydroxooxochromium ionises, takes up an electron and breaks into ions, in the gas", "formula": "HCrO2", "ligands": {"OH": "hydroxo"}, "about": "Each species is calculated as one molecule in vacuum, in its lowest form found. Molecules are chosen to fill series, and some have never been made.", "series": ["The ions of MO(OH), in the gas", "The ions of Cr(O)X, in the gas", "The ions of CrOₙ(OH), in the gas", "The ions of CrO(OH)ₙ, in the gas", "Ions by the loss of O from MO(OH), in the gas", "Ions by the loss of O from Cr(O)X, in the gas", "Ions by the loss of O from CrO(OH)ₙ, in the gas", "Ions by the loss of OH from MO(OH), in the gas", "Ions by the loss of X from Cr(O)X, in the gas", "Ions by the loss of OH from CrOₙ(OH), in the gas"], "method": {"program": "PySCF 2.15.1, with density fitting. Our own code converges most of its orbitals, by direct minimisation, moves the atoms, and does some of its sums in a faster order.", "structures": "Relaxed in ωB97X-D3(BJ) and def2-TZVP (def2-SVP on C and H past 12 atoms), with core potentials beyond Kr, and with diffuse s and p functions for an anion. Differences of its forces gave the harmonic vibrations. Hirshfeld's charges and spins rest on spherical, spin-restricted Hartree–Fock atoms in their ground configurations, with fractional fillings.", "search": "A neutral's shapes, conformers and spins were searched with the learned potential OrbMol-v2, and then with DFT. Each ion was relaxed in its likely spins, first in def2-SVP, from the neutral's structure, from forms that the potential proposed and, with up to 8 atoms, from stretched and bent ones. It's the lowest form that any start reached, even if its bonds changed. Other isomers weren't searched for, and may lie lower.", "energies": "Differences of single points on those structures, with all electrons and scalar relativity (X2C), in x2c-TZVPPall with diffuse s, p and d functions (on H, x2c-TZVPall with a diffuse s). Each electronic state is the lowest found in ωB97X-D3(BJ), and the other methods start from it. Open shells are unrestricted, and so is a singlet where that was found to lower it. The main method is ωB97M-V, whose VV10 term is added after convergence, and B2GP-PLYP is a double hybrid. Each species has the spin that is lowest in ωB97M-V, unless all three other functionals put another lower. PBE0, and r²SCAN more so, tend to spread a hole or an extra electron too widely, which makes such ions too stable. An anion counts only if it holds its electron, in ωB97M-V and at its own structure, since the energy of one that doesn't depends on the basis.", "CCSD(T)": "On BHandHLYP's determinant of the same state, in x2c-QZVPPall with diffuse s to f functions (on H, x2c-TZVPPall with diffuse s and p). The empty orbitals are cut to the natural ones with fillings over about 10⁻⁴, and MP2 adds the rest. The valence is correlated, with the outer core of groups 1 to 12 and the filled d shell of groups 13 and 14. It isn't extrapolated to a complete basis.", "shared_terms": "Every method's value includes the same spin–orbit shift, from two-component X2C with Boettger's screening, in a split-valence basis, with 30% exact and 70% non-collinear Slater exchange, whose spin part is scaled where a transition metal's spin would otherwise change. In tests that scaling itself lowered a state by up to 0.14 eV (2% of an ionisation energy), and which states had it isn't recorded. The shift can also miss much of a degenerate level's lowering, which matters most in small radicals of heavy metals. Adiabatic values and thresholds are for 0 K, with the same unscaled zero-point energies. Vertical ones have none. An affinity is positive where the anion lies below the neutral.", "neutrals_whose_search_was_refined_in_PBE0-D3(BJ)_in_dft": ["CrO", "OH"]}, "checks_against_measurements": ["On 24 measured vertical ionisation energies of transition metals' compounds (d⁰ and d¹⁰ halides and oxides, metallocenes and two carbonyls), ωB97M-V is off by a mean of 0.22 eV (2.3%), which passes the limit of 5% that was set beforehand, as do its trends. It had no case like this one, so this counts as unchecked.", "On 23 measured adiabatic ionisation energies of transition metals' compounds (small oxides, carbonyls, Cp compounds and three monofluorides), ωB97M-V is off by a mean of 0.22 eV (2.9%), which passes the limit of 5% that was set beforehand, as do its trends. It had no case like this one, so this counts as unchecked.", "On 36 measured adiabatic electron affinities of transition metals' compounds (mostly oxides and carbonyls, with only two halides), ωB97M-V is off by a mean of 0.20 eV (9.8%), which passes the limit of 12% that was set beforehand, as do its trends. It had no case like this one, so this counts as unchecked.", "On 14 measured vertical detachment energies (two thirds of them of metal halides' closed-shell anions), ωB97M-V is off by a mean of 0.13 eV (2.7%), but that is too few to judge. It gave no value for 1 more. Its mean signed error is -2.0%, and its largest is 0.22 eV. Its differences between related molecules are 17% off, and 5 of the 5 that are clearly not zero have the right sign. The other methods' mean errors are PBE0-D3(BJ) 11.1% on 14, r²SCAN-D4 15.0% on 14, B2GP-PLYP-D3(BJ) 5.4% on 14, CCSD(T) 1.2% on 14.", "On 16 measured thresholds of dissociative ionisation (of halomethanes, three hydrides and three carbonyls), ωB97M-V is off by a mean of 0.25 eV (2.1%), which passes the limit of 3% that was set beforehand, as do its trends. It had no case like this one, so this counts as unchecked.", "Vertical affinities and the other thresholds have no check of their own."], "check_of_the_search": "120 of these molecules, of up to 25 atoms, were drawn at random and calculated again from other starts, with twice the search. Of 63 main-group ones, 59 kept their ionisation energies and adiabatic affinity within 0.05 eV (about 0.5% of an ionisation energy), and in 1 a value changed by over 0.2 eV or only one search found the ion. Of 57 with a transition metal, 54 kept their ionisation energies and adiabatic affinity within 0.05 eV (about 0.5% of an ionisation energy), and in none a value changed by over 0.2 eV or only one search found the ion.", "check_in_a_second_code": "Psi4 1.11 repeated ωB97M-V's single points for 56 small molecules drawn at random, from its own first guess and with no search for the electronic state. Of 99 adiabatic ionisation energies and affinities, 88 agree within 0.02 eV (about 0.2% of an ionisation energy, or 1% of an affinity), and 9 differ by over 0.1 eV. In 8 of those Psi4's total energies are the higher, as they would be if it stopped in a higher state. The median difference is 0.3 meV. ", "doubts": ["Some of these results are doubtful; see the notes after them."], "ionisation": {"vertical_ionisation_energy": {"eV": {"ωB97M-V": 8.94, "PBE0-D3(BJ)": 8.93, "r²SCAN-D4": 8.8, "B2GP-PLYP-D3(BJ)": 9.7, "CCSD(T)": 8.89}, "agreement": "They agree on its sign, and span 0.90 eV (10% of ωB97M-V's).", "of_which_eV": {"spin–orbit": 0.0}}, "adiabatic_ionisation_energy": {"eV": {"ωB97M-V": 8.75, "PBE0-D3(BJ)": 8.77, "r²SCAN-D4": 8.73, "B2GP-PLYP-D3(BJ)": 8.6, "CCSD(T)": 8.66}, "agreement": "They agree on its sign, and span 0.17 eV (2% of ωB97M-V's).", "of_which_eV": {"zero-point": 0.02, "spin–orbit": 0.0}}, "the_ion's_relaxation_from_the_neutral's_structure_in_ωB97M-V_eV": -0.21, "the_orbital_that_is_emptied_in_ωB97M-V": {"percent_on": {"Cr 3d": 39, "Cr 4s": 28, "O 2p": 27, "beyond the free atoms' filled and partly filled shells": 6}, "rms_radius_Å": 1.4, "without_that_electron_it_is_a": "triplet"}}, "attachment": {"vertical_electron_affinity": {"eV": {"ωB97M-V": 0.91, "PBE0-D3(BJ)": 0.64, "r²SCAN-D4": 0.56, "B2GP-PLYP-D3(BJ)": 0.69, "CCSD(T)": 0.82}, "agreement": "They agree on its sign, and span 0.35 eV (38% of ωB97M-V's).", "of_which_eV": {"spin–orbit": 0.0}}, "adiabatic_electron_affinity": {"eV": {"ωB97M-V": 1.19, "PBE0-D3(BJ)": 1.18, "r²SCAN-D4": 1.08, "B2GP-PLYP-D3(BJ)": 1.11, "CCSD(T)": 1.04}, "agreement": "They agree on its sign, and span 0.15 eV (13% of ωB97M-V's).", "of_which_eV": {"zero-point": 0.03, "spin–orbit": 0.0}}, "anion's_vertical_detachment_energy": {"eV": {"ωB97M-V": 1.61, "PBE0-D3(BJ)": 1.6, "r²SCAN-D4": 1.49, "B2GP-PLYP-D3(BJ)": 2.23, "CCSD(T)": 1.6}, "agreement": "They agree on its sign, and span 0.74 eV (46% of ωB97M-V's).", "of_which_eV": {"spin–orbit": 0.0}}, "the_ion's_relaxation_from_the_neutral's_structure_in_ωB97M-V_eV": -0.25, "the_extra_electron's_orbital_in_the_relaxed_anion_in_ωB97M-V": {"percent_on": {"Cr 3d": 45, "O 2p": 44, "beyond the free atoms' filled and partly filled shells": 11}, "rms_radius_Å": 1.4, "without_that_electron_it_is_a": "quartet"}}, "breaking": {"a_threshold_is": "The least energy that an electron has to bring, for two parts at rest in their lowest forms. An ion can appear later than that, since no barrier or rate of breaking is calculated, and attachment happens only at the molecule's resonances, which aren't calculated either. A negative threshold means that the step gives out energy. To break a bond into neutrals or an ion pair, an electron usually has to excite the molecule first, which can take several eV more than the energy given. Only the breaks that are listed were calculated, and another, such as one within a ligand or the loss of H2 or HX, may need less.", "breaks": [{"parts": [{"species": "Cr(OH)", "name": "hydroxochromium", "spins": {"Cr(OH)": "sextet", "Cr(OH)⁺": "quintet", "Cr(OH)⁻": "quintet"}, "in_ωB97M-V_eV": {"adiabatic ionisation energy": 7.49, "adiabatic electron affinity": 0.75}}, {"species": "O", "name": "oxygen atom", "spins": {"O": "triplet", "O⁺": "quartet", "O⁻": "doublet"}, "in_ωB97M-V_eV": {"adiabatic ionisation energy": 13.79, "adiabatic electron affinity": 1.47}}], "thresholds": [{"bond dissociation energy at 0 K": "CrO(OH) → Cr(OH) + O", "eV": {"ωB97M-V": 5.09, "PBE0-D3(BJ)": 5.04, "r²SCAN-D4": 5.62, "B2GP-PLYP-D3(BJ)": 5.42, "CCSD(T)": 5.64}, "agreement": "They agree on its sign, and span 0.60 eV (12% of ωB97M-V's).", "of_which_eV": {"zero-point": -0.1, "spin–orbit": 0.0}}, {"dissociative ionisation": "e⁻ + CrO(OH) → Cr(OH)⁺ + O + 2 e⁻", "eV": {"ωB97M-V": 12.58, "PBE0-D3(BJ)": 12.7, "r²SCAN-D4": 13.46, "B2GP-PLYP-D3(BJ)": 12.89, "CCSD(T)": 13.19}, "agreement": "They agree on its sign, and span 0.88 eV (7% of ωB97M-V's).", "of_which_eV": {"zero-point": -0.1, "spin–orbit": 0.0}, "dissociation_energy_of_CrO(OH)⁺_into_these_in_ωB97M-V_eV": 3.83}, {"dissociative ionisation": "e⁻ + CrO(OH) → Cr(OH) + O⁺ + 2 e⁻", "eV": {"ωB97M-V": 18.88, "PBE0-D3(BJ)": 18.87, "r²SCAN-D4": 19.31, "B2GP-PLYP-D3(BJ)": 19.07, "CCSD(T)": 19.15}, "agreement": "They agree on its sign, and span 0.44 eV (2% of ωB97M-V's).", "of_which_eV": {"zero-point": -0.1, "spin–orbit": 0.0}, "dissociation_energy_of_CrO(OH)⁺_into_these_in_ωB97M-V_eV": 10.13}, {"dissociative attachment": "e⁻ + CrO(OH) → Cr(OH)⁻ + O", "eV": {"ωB97M-V": 4.34, "PBE0-D3(BJ)": 4.47, "r²SCAN-D4": 5.09, "B2GP-PLYP-D3(BJ)": 4.72, "CCSD(T)": 4.84}, "agreement": "They agree on its sign, and span 0.75 eV (17% of ωB97M-V's).", "of_which_eV": {"zero-point": -0.11, "spin–orbit": 0.0}, "dissociation_energy_of_CrO(OH)⁻_into_these_in_ωB97M-V_eV": 5.53}, {"dissociative attachment": "e⁻ + CrO(OH) → Cr(OH) + O⁻", "eV": {"ωB97M-V": 3.62, "PBE0-D3(BJ)": 3.68, "r²SCAN-D4": 4.13, "B2GP-PLYP-D3(BJ)": 4.04, "CCSD(T)": 4.25}, "agreement": "They agree on its sign, and span 0.63 eV (17% of ωB97M-V's).", "of_which_eV": {"zero-point": -0.1, "spin–orbit": 0.0}, "dissociation_energy_of_CrO(OH)⁻_into_these_in_ωB97M-V_eV": 4.81}, {"ion pair": "e⁻ + CrO(OH) → Cr(OH)⁺ + O⁻ + e⁻", "eV": {"ωB97M-V": 11.11, "PBE0-D3(BJ)": 11.34, "r²SCAN-D4": 11.97, "B2GP-PLYP-D3(BJ)": 11.51, "CCSD(T)": 11.8}, "agreement": "They agree on its sign, and span 0.86 eV (8% of ωB97M-V's).", "of_which_eV": {"zero-point": -0.1, "spin–orbit": 0.0}}]}, {"parts": [{"species": "CrO", "name": "chromium monoxide", "spins": {"CrO": "quintet", "CrO⁺": "quartet", "CrO⁻": "sextet"}, "in_ωB97M-V_eV": {"adiabatic ionisation energy": 8.01, "adiabatic electron affinity": 1.17}}, {"species": "OH", "name": "hydroxyl radical", "spins": {"OH": "doublet", "OH⁺": "triplet", "OH⁻": "singlet"}, "in_ωB97M-V_eV": {"adiabatic ionisation energy": 12.98, "adiabatic electron affinity": 1.7}}], "thresholds": [{"bond dissociation energy at 0 K": "CrO(OH) → CrO + OH", "eV": {"ωB97M-V": 4.53, "PBE0-D3(BJ)": 4.38, "r²SCAN-D4": 4.56, "B2GP-PLYP-D3(BJ)": 5.01, "CCSD(T)": 4.83}, "agreement": "They agree on its sign, and span 0.63 eV (14% of ωB97M-V's).", "of_which_eV": {"zero-point": -0.14, "spin–orbit": -0.01}}, {"dissociative ionisation": "e⁻ + CrO(OH) → CrO⁺ + OH + 2 e⁻", "eV": {"ωB97M-V": 12.54, "PBE0-D3(BJ)": 12.61, "r²SCAN-D4": 12.98, "B2GP-PLYP-D3(BJ)": 13.23, "CCSD(T)": 12.94}, "agreement": "They agree on its sign, and span 0.69 eV (6% of ωB97M-V's).", "of_which_eV": {"zero-point": -0.13, "spin–orbit": 0.0}, "dissociation_energy_of_CrO(OH)⁺_into_these_in_ωB97M-V_eV": 3.79}, {"dissociative ionisation": "e⁻ + CrO(OH) → CrO + OH⁺ + 2 e⁻", "eV": {"ωB97M-V": 17.5, "PBE0-D3(BJ)": 17.34, "r²SCAN-D4": 17.55, "B2GP-PLYP-D3(BJ)": 17.94, "CCSD(T)": 17.75}, "agreement": "They agree on its sign, and span 0.60 eV (3% of ωB97M-V's).", "of_which_eV": {"zero-point": -0.18, "spin–orbit": -0.01}, "dissociation_energy_of_CrO(OH)⁺_into_these_in_ωB97M-V_eV": 8.76}, {"dissociative attachment": "e⁻ + CrO(OH) → CrO⁻ + OH", "eV": {"ωB97M-V": 3.36, "PBE0-D3(BJ)": 3.22, "r²SCAN-D4": 3.31, "B2GP-PLYP-D3(BJ)": 3.52, "CCSD(T)": 3.68}, "agreement": "They agree on its sign, and span 0.46 eV (14% of ωB97M-V's).", "of_which_eV": {"zero-point": -0.14, "spin–orbit": 0.0}, "dissociation_energy_of_CrO(OH)⁻_into_these_in_ωB97M-V_eV": 4.55}, {"dissociative attachment": "e⁻ + CrO(OH) → CrO + OH⁻", "eV": {"ωB97M-V": 2.82, "PBE0-D3(BJ)": 2.8, "r²SCAN-D4": 2.95, "B2GP-PLYP-D3(BJ)": 3.27, "CCSD(T)": 3.05}, "agreement": "They agree on its sign, and span 0.47 eV (17% of ωB97M-V's).", "of_which_eV": {"zero-point": -0.13, "spin–orbit": -0.01}, "dissociation_energy_of_CrO(OH)⁻_into_these_in_ωB97M-V_eV": 4.01}, {"ion pair": "e⁻ + CrO(OH) → CrO⁺ + OH⁻ + e⁻", "eV": {"ωB97M-V": 10.84, "PBE0-D3(BJ)": 11.04, "r²SCAN-D4": 11.37, "B2GP-PLYP-D3(BJ)": 11.49, "CCSD(T)": 11.16}, "agreement": "They agree on its sign, and span 0.65 eV (6% of ωB97M-V's).", "of_which_eV": {"zero-point": -0.13, "spin–orbit": 0.0}}]}], "notes": ["In ωB97M-V the lowest dissociative ionisation here is e⁻ + CrO(OH) → CrO⁺ + OH + 2 e⁻, at 12.54 eV. Another is lower in B2GP-PLYP-D3(BJ).", "In ωB97M-V the lowest dissociative attachment here is e⁻ + CrO(OH) → CrO + OH⁻, at 2.82 eV. It's the lowest in the other methods too."]}, "structures": [{"species": "CrO(OH)", "spin": "quartet", "⟨S²⟩_in_ωB97M-V": 3.83, "spins_relaxed": ["doublet", "quartet"], "starts_relaxed": {"by the learned potential": 50, "by DFT": 10}, "in_ωB97X-D3(BJ)": {"parts": [{"part": "Cr", "count": 1, "Hirshfeld_charge_e": 0.66, "Hirshfeld_spin": 3.12}, {"part": "O", "count": 1, "distances_Å": {"Cr–O": 1.578}, "Hirshfeld_charge_e": -0.42, "Hirshfeld_spin": -0.15}, {"part": "OH", "count": 1, "distances_Å": {"Cr–O": 1.773}, "Hirshfeld_charge_e": -0.24, "Hirshfeld_spin": 0.03}], "angles_degrees": {"O–Cr–O": [142]}, "zero_point_energy_eV": 0.424, "harmonic_wavenumbers_cm⁻¹": "163 417 513 740 1036 3970", "atoms_Å": "Cr 0.000 0.000 0.000; O -1.473 0.208 -0.527; O 1.206 -1.257 0.330; H 1.347 -2.201 0.290"}}, {"species": "CrO(OH)⁺", "spin": "triplet", "⟨S²⟩_in_ωB97M-V": 2.08, "spins_relaxed": ["singlet", "triplet", "quintet"], "starts_relaxed": {"by the learned potential": 28, "by DFT": 8}, "in_ωB97X-D3(BJ)": {"parts": [{"part": "Cr", "count": 1, "Hirshfeld_charge_e": 1.2, "Hirshfeld_spin": 2.23}, {"part": "O", "count": 1, "distances_Å": {"Cr–O": 1.508}, "Hirshfeld_charge_e": -0.16, "Hirshfeld_spin": -0.27}, {"part": "OH", "count": 1, "distances_Å": {"Cr–O": 1.707}, "Hirshfeld_charge_e": -0.05, "Hirshfeld_spin": 0.04}], "angles_degrees": {"O–Cr–O": [139]}, "zero_point_energy_eV": 0.446, "harmonic_wavenumbers_cm⁻¹": "196 517 593 871 1192 3821", "atoms_Å": "Cr 0.000 0.000 0.000; O -1.426 0.089 -0.483; O 1.189 -1.188 0.297; H 1.396 -2.133 0.277"}}, {"species": "CrO(OH)⁻", "spin": "quintet", "⟨S²⟩_in_ωB97M-V": 6.06, "spins_relaxed": ["singlet", "triplet", "quintet"], "electronic_energies_of_other_low_spins_over_this_one_eV": {"triplet": {"ωB97M-V": 0.19, "PBE0-D3(BJ)": 0.48, "r²SCAN-D4": 0.46, "B2GP-PLYP-D3(BJ)": 0.34}}, "starts_relaxed": {"by the learned potential": 60, "by DFT": 14}, "in_ωB97X-D3(BJ)": {"parts": [{"part": "Cr", "count": 1, "Hirshfeld_charge_e": 0.09, "Hirshfeld_spin": 3.97}, {"part": "O", "count": 1, "distances_Å": {"Cr–O": 1.659}, "Hirshfeld_charge_e": -0.66, "Hirshfeld_spin": -0.04}, {"part": "OH", "count": 1, "distances_Å": {"Cr–O": 1.905}, "Hirshfeld_charge_e": -0.43, "Hirshfeld_spin": 0.07}], "angles_degrees": {"O–Cr–O": [137]}, "zero_point_energy_eV": 0.393, "harmonic_wavenumbers_cm⁻¹": "153 292 559 580 875 3888", "atoms_Å": "Cr 0.000 0.000 0.000; O -1.488 -0.594 -0.431; O 0.912 1.670 -0.102; H 0.700 2.324 0.567"}}], "notes_on_the_results": {"doubts": ["ωB97M-V is 0.69 eV from CCSD(T) for e⁻ + CrO(OH) → Cr(OH)⁺ + O⁻ + e⁻ (and over 0.35 eV for 5 more thresholds), so the main value is unsure.", "CCSD(T) is unsure, since its triples move it by 1.03 eV for e⁻ + CrO(OH) → Cr(OH) + O⁺ + 2 e⁻ (and over 0.6 eV for 5 more thresholds).", "The double hybrid lies 0.77 eV outside the other functionals' range for the vertical ionisation energy (and over 0.6 eV for the anion's vertical detachment energy). Either side may be wrong, as where one determinant describes a species badly.", "In the reference determinant of CCSD(T), CrO(OH)⁺ is a mixture of spins (⟨S²⟩ is 2.19, against 2.00 for a pure triplet), which makes CCSD(T) and B2GP-PLYP-D3(BJ) less sure.", "In the reference determinant of B2GP-PLYP-D3(BJ), CrO is a mixture of spins (⟨S²⟩ is 6.56, against 6.00 for a pure quintet), which makes B2GP-PLYP-D3(BJ) less sure.", "In the reference determinant of CCSD(T), CrO⁺ is a mixture of spins (⟨S²⟩ is 4.21, against 3.75 for a pure quartet), which makes CCSD(T) and B2GP-PLYP-D3(BJ) less sure.", "The methods disagree on the spin of CrO⁻: the quartet is lower in ωB97M-V, by up to 0.02 eV. The relaxed CrO⁻ is taken as the sextet in every method.", "In ωB97M-V, CrO(OH)⁺ at the neutral's structure is a mixture of spins (⟨S²⟩ is 2.17, against 2.00 for a pure triplet), and no energy is corrected for that.", "In the reference determinant of CCSD(T), CrO(OH)⁻ at the neutral's structure is a mixture of spins (⟨S²⟩ is 2.39, against 2.00 for a pure triplet), which makes CCSD(T) and B2GP-PLYP-D3(BJ) less sure.", "In the reference determinant of CCSD(T), CrO(OH) at the anion's structure is a mixture of spins (⟨S²⟩ is 4.28, against 3.75 for a pure quartet), which makes CCSD(T) and B2GP-PLYP-D3(BJ) less sure."]}, "run_times": ["search over shapes, conformers and spins, with the learned potential OrbMol-v2, 2 runs (3 to 4 atoms): 17 to 24 s each on 4 vCPUs (AMD EPYC).", "ωB97X-D3(BJ) relaxations of a neutral species, with its vibrations, and its single points in four functionals and with spin–orbit coupling, and its ions at that structure, its Hartree–Fock orbitals and its dipole in small fields, in PySCF, 5 runs (1 to 4 atoms): 21 to 734 s each on 4 vCPUs (AMD EPYC).", "CCSD(T) in a quadruple-zeta basis, in PySCF, 9 runs (3 to 4 atoms): 44 to 533 s each on 8 vCPUs (AMD EPYC).", "search over the ions' shapes, conformers and spins, with the learned potential OrbMol-v2, 2 runs (3 to 4 atoms): 15 to 29 s each on 4 vCPUs (AMD EPYC).", "ωB97X-D3(BJ) relaxations of a cation, with its vibrations, and its single points in four functionals and with spin–orbit coupling, in PySCF, 5 runs (1 to 4 atoms): 7 to 188 s each on 4 vCPUs (AMD EPYC).", "ωB97X-D3(BJ) relaxations of an anion, with its vibrations, and its single points in four functionals and with spin–orbit coupling, in PySCF, 5 runs (1 to 4 atoms): 10 to 388 s each on 4 vCPUs (AMD EPYC).", "CCSD(T) in a quadruple-zeta basis, in PySCF, 9 runs (1 to 2 atoms): 5 to 129 s each on 4 vCPUs (AMD EPYC, Intel Xeon)."]}